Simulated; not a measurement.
{"formula": "RbCaInBr6", "space_group": "P-31c", "property": "effective masses", "method": {"name": "r²SCAN+rVV10 without spin–orbit coupling or phonons, as the bare bands' conductivity masses, averaged over each edge's carriers at 300 K", "program": "The DFT code and BoltzTraP2 26.3.1", "known_error": "We have no test on bands as narrow as its holes', whose masses depend strongly on the functional, and whose real carriers often hop as small polarons, while in our tests the electrons' masses of 12 semiconductors were 8% off HSE06's."}, "notes": ["A carrier's mass is the harmonic mean over directions.", "The distance to the next band is the least at one k-point, among the states within 0.1 eV of the edge.", "Spin–orbit coupling on its heavy atoms can change the masses markedly.", "The remaining notes are on the crystal's structure and ground state.", "The gap of a halide in r²SCAN+rVV10 is typically 25 to 35% too narrow, by our tests."], "caution": "Some of these results are doubtful; see the notes after them.", "structure": {"cell": {"a": 7.253, "c": 14.361}, "sites": [["Rb", "2b", 0, 0, 0], ["Ca", "2c", "1/3", "2/3", 0.25], ["In", "2d", "2/3", "1/3", 0.25], ["Br", "12i", 0.0199, 0.3822, 0.6393]], "relaxed_in": "r²SCAN+rVV10", "starting_structure": "a calculated one from the Alexandria database"}, "values": {"electron_mass_mₑ": 0.96, "electron_masses_by_direction_mₑ": {"in the ab plane": 0.84, "along c": 1.4}, "electron_density_of_states_mass_mₑ": 0.87, "effective_density_of_conduction_states_at_300_K_per_cm3": 2e+19, "conduction_bottom_at": "Γ", "distance_to_the_next_conduction_band_eV": 0.05, "hole_mass_mₑ": 9.2, "hole_masses_by_direction_mₑ": {"in the ab plane": 14, "along c": 5.5}, "hole_density_of_states_mass_mₑ": 14, "effective_density_of_valence_states_at_300_K_per_cm3": 1.3e+21, "valence_top_at": "M", "distance_to_the_next_valence_band_eV": 0.0}, "ground_state": {"method": "r²SCAN+rVV10", "program": "dft", "energy_above_hull_meV_per_atom": 28, "magnetic_order": "none"}, "notes_on_the_results": {"notes": ["With spin–orbit coupling the valence top is at Γ, so the holes' masses may differ from these."]}, "run_times": {"this_property": ["r²SCAN+rVV10 single point with band energies, 5 runs (18 atoms, 32 k-points): from 9 s (bands at 17 k-points) to 62 s (bands at 320 k-points) on 16 vCPUs (Intel Xeon), summing to 3.1 min.", "BoltzTraP2, band interpolation and Boltzmann transport (18 atoms, 17 bands, 193 irreducible k-points): 5 s on 4 vCPUs (AMD EPYC).", "Together these used 50 vCPU-minutes."]}}